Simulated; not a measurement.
{"formula": "LaPd12Bi3", "space_group": "P4/mmm", "property": "optical response and colour of a metal", "method": {"name": "r²SCAN", "program": "dft", "known_error": "In our tests on 21 metals, its reflectance near 633 nm missed the measured one by 4 percentage points in the median, but by 19 to 28 in copper, TiN and AuAl₂, and in an earlier test by 38 in VN."}, "notes": ["The spectrum is that of independent particles, without local fields or spin–orbit coupling. The free electrons' damping isn't calculated, but taken as 0.1 eV. The transitions between bands are smeared by 0.1 eV, and their lifetimes, which would smooth peaks and dips, are left out.", "A reflectance is a flat surface's at normal incidence, and the colour is that of its mirror reflection in daylight. They and ε are means over polarisations. The film is free-standing and has that mean ε, and the sunlight is AM1.5G. The sphere is far smaller than the wavelength, and a value for a range is a mean over photon energy.", "r²SCAN misplaces the f levels of La, so the transitions from or to them are unreliable.", "The lowest plasmon is taken as the first energy at which ε₁ rises through zero with an ε₂ under 2, or under 5 if that zero is sharp. The strongest peak of energy loss can lie far higher. Over 8 eV ε₁ often grazes zero, so the plasmon can be many eV wide, and another zero could have counted. Its energy hasn't been tested against measurement."], "structure": {"cell": {"a": 4.152, "c": 16.302}, "sites": [["La", "1a", 0, 0, 0], ["Pd", "1c", 0.5, 0.5, 0], ["Pd", "1d", 0.5, 0.5, 0.5], ["Pd", "2h", 0.5, 0.5, 0.2569], ["Pd", "4i", 0, 0.5, 0.1307], ["Pd", "4i", 0, 0.5, 0.377], ["Bi", "1b", 0, 0, 0.5], ["Bi", "2g", 0, 0, 0.2522]], "relaxed_in": "r²SCAN", "starting_structure": "a calculated one from the Alexandria database"}, "values": {"unscreened_plasma_energy_of_free_electrons_eV": 2.9, "least_unscreened_plasma_energy_over_polarisations_eV": 1.75, "polarisation_of_plasmon_and_onset": "across c", "lowest_plasmon_eV": 19.91, "interband_onset_eV": null, "reflectance_percent": {"450 nm": 58, "550 nm": 60, "633 nm": 60, "650 nm": 60}, "permittivity_at_633_nm": {"ε1": 0.13, "ε2": 30}, "interband_ε2": {"0.5 eV": 65, "0.75 eV": 54, "1 eV": 33, "1.25 eV": 28, "1.5 eV": 26, "2 eV": 30, "3 eV": 13, "5 eV": 8.0}, "colour_CIELAB": {"L*": 82, "a*": 0, "b*": 2, "C*": 2}, "sunlight_absorbed_by_an_opaque_piece_percent": 41, "daylight_through_a_10_nm_film_percent": 17, "width_of_hyperbolic_range_eV": 0.0, "absorption_of_a_small_sphere_in_water_um2_per_um3": {"400 to 700 nm": 14, "700 to 1350 nm": 4.4}, "mean_interband_ε2_from_800_to_2500_nm": 40}, "ground_state": {"method": "r²SCAN", "program": "dft", "energy_above_hull_meV_per_atom": 33, "magnetic_order": "none"}, "notes_on_the_results": {"notes": ["The free electrons' plasma energy is 2.90 eV (3.3 across c and 1.8 along c). The plasmon is given for light polarised across c, where the crystal conducts best. That polarisation's ε₁ first rises through zero at 1.00 eV, but with an ε₂ of 30 that is too damped to count as a plasmon. The lowest zero that is sharp, or has little loss, is the plasmon at 19.91 eV.", "Up to 8 eV, the mean ε₂ of the transitions between bands has a local peak of 33 at 1.8 eV. For light polarised across c, the ε₂ of the transitions between bands is already over 1 at 0.3 eV, the lowest energy that is looked at, so no onset is given. A clear window, in which it stays under 1 just above the plasmon, is looked for only where the plasmon lies under 5 eV.", "At 633 nm, by axis, ε is 0.68 + 29i across c and −0.97 + 32i along c. Depending on the polarisation, it reflects 59% across c and 62% along c, a contrast of 2 points by the unrounded values.", "The absorption of a small sphere of it in water has no strong, clear peak between 0.5 and 5 eV, but rises to 62 μm² per μm³ by 5 eV. The sphere's plasmon needs ε₁ near −3.5 and a small ε₂.", "From 0.3 eV, the lowest energy that is looked at, to 0.70 eV, ε₁ is negative for one polarisation and positive for another, and that is the widest of several such stretches. But to count as hyperbolic it has to be larger in size than ε₂ in both, and no such range is 0.05 eV wide. Within that stretch it comes nearest at 0.40 eV, where ε is −38 + 76i across c and 42 + 88i along c."]}, "run_times": {"this_property": ["r²SCAN single point with independent-particle optics (16 atoms, 256 k-points, 128-point k-mesh for the optics, 296 bands, k·p interpolation between the k-points): 6.0 min on 4 vCPUs (AMD EPYC)."]}}